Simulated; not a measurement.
{"formula": "LaPuN2", "space_group": "R-3m", "property": "magnetic ground state among collinear orders", "method": {"name": "r²SCAN", "program": "dft", "known_error": "On compounds of Ce, Yb and the actinides in our tests, it told rightly whether a magnet has a net moment or is an antiferromagnet in 29 of 41, and gave moments to 30 of 43 that have no magnetic order."}, "notes": ["The moments are spins alone, and a site's is that within a sphere whose radius is about 0.4 of its atom's shortest bond.", "The values with spin–orbit coupling rest on a further run, with no atom moved and the spins started along c. All the others leave it out. A small change in an actinide's spin doesn't show that the coupling matters little.", "A partly filled 5f shell has several states in r²SCAN, and a calculation can end in one that is up to 0.1 eV per atom above the lowest, with another gap and another ranking of the magnetic orders. In our tests, r²SCAN's volumes for metals with moments on plutonium ran from 6% too small to 10% too large.", "The moments on plutonium are the spins alone, without the orbital moment, which opposes the spin and is usually as large or larger. The real moments on plutonium, and their order, may be quite different, and in many such metals they vanish. With five 5f electrons plutonium's real moment is about 1 μB at most, and with six it is zero, so a larger spin here doesn't mean a larger real moment.", "DFT can miss strong correlation in the 5f bands of plutonium, so the real states at the Fermi level may be quite different.", "r²SCAN can give a metal moments that are too large, or that the real one lacks, and can choose the wrong order."], "caution": "Some of these results are doubtful; see the notes after them.", "structure": {"cell": {"a": 3.595, "c": 17.795}, "sites": [["La", "3a", 0, 0, 0], ["Pu", "3b", 0, 0, 0.5], ["N", "6c", 0, 0, 0.2409]], "relaxed_in": "r²SCAN", "starting_structure": "a calculated one, made by putting other elements into a structure from the Materials Project or the Crystallography Open Database and relaxing it with the learned potential PET-OMat"}, "values": {"magnetic_order": "antiferromagnetic", "kind_of_order_is_decided_in_this_method": false, "net_moment_μB_per_formula_unit": 0.0, "site_moments_μB": {"Pu": [4.08, -4.08], "N": [0.16, -0.16]}, "with_spin_orbit": {"sizes_of_spin_moments_μB": {"Pu": 3.85, "N": 0.15}}, "without_it_on_the_same_k_points": {"sizes_of_spin_moments_μB": {"Pu": 4.07, "N": 0.16}}, "list_of_orders": [{"order": "the ground state's order (spins opposed in none of the Pu–Pu pairs at 3.59 Å and all at 6.28 Å)", "energy_meV_per_magnetic_atom": -45}, {"order": "parallel spins", "energy_meV_per_magnetic_atom": 0}, {"order": "spins opposed in 2/3 of the Pu–Pu pairs at 3.59 Å and 2/3 at 6.28 Å", "energy_meV_per_magnetic_atom": 56}, {"order": "spins opposed in 2/3 of the Pu–Pu pairs at 3.59 Å and 1/3 at 6.28 Å", "energy_meV_per_magnetic_atom": 134}]}, "ground_state": {"method": "r²SCAN", "program": "dft", "energy_above_hull_meV_per_atom": 0}, "notes_on_the_results": {"notes": ["By their coarse meshes of k-points, the list's energies can be several meV off.", "The magnetic order is undecided, since the states that were compared may fill their orbitals differently. The values are for the one that ends lowest. Spins are parallel out to 6.23 Å, and opposed in all of the Pu–Pu pairs at 6.28 Å and in none at 7.19 Å. The spins form alternating (001) layers, 5.9 Å apart.", "This is the lowest state found from 16 collinear starts. The list's distances and energies, per Pu, are from rougher runs with fewer k-points, on one structure close to the final one. With the two compared states relaxed and with the full k-points, this state lies 43 meV per Pu below parallel spins. The list leaves out further states, from +143 up.", "Parallel spins weren't found with it split alike, so the difference between the two isn't a coupling of spins alone.", "A distortion to a lower symmetry shifts atoms by up to 0.02 Å, which is averaged out in the structure that is given. Before that averaging, Pu has 6 N (2 at 2.44 and 4 at 2.47 Å)."]}}